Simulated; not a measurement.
{"formula": "Pd6AuZn", "space_group": "P4/mmm", "property": "Mössbauer parameters", "of": {"nucleus": "197Au"}, "method": {"name": "r²SCAN", "program": "dft", "known_error": "Those of linear gold(I) were 11 to 38% too small, and those of square-planar gold(III) up to 1.9 mm/s off, most of all where the measured one is near zero."}, "notes": ["Spin–orbit coupling is left out, which can move the gradients at and beside Au. In our tests it moved some heavy elements' by next to nothing, and Bi's in Bi₂Se₃ by over half."], "values": {"sites": {"Au": {"isomer_shift_mm_per_s": null, "quadrupole_splitting_mm_per_s": 0.07, "Vzz_1e21_V_per_m2": 0.68, "asymmetry": 0, "Vzz_axis": "along c"}}}, "structure": {"cell": {"a": 3.949, "c": 7.7}, "sites": [["Pd", "1a", 0, 0, 0], ["Pd", "1b", 0, 0, 0.5], ["Pd", "4i", 0, 0.5, 0.2594], ["Au", "1c", 0.5, 0.5, 0], ["Zn", "1d", 0.5, 0.5, 0.5]], "relaxed_in": "r²SCAN", "starting_structure": "a calculated one from the Alexandria database"}, "ground_state": {"method": "r²SCAN", "program": "dft", "energy_above_hull_meV_per_atom": 8, "magnetic_order": "none"}, "notes_on_the_results": {"notes": ["The parameters are for atoms at rest. Velocities are for the γ ray of 77.3 keV. The splitting has the sign of eQVzz, for the ground level's tabulated quadrupole moment Q of +547 mb (Stone, IAEA, INDC(NDS)-0833, 2021).", "At Au the isomer shift comes out as +1.07 mm/s.", "At Au, a coarser mesh of k-points changes the quadrupole splitting by 0.01 mm/s.", "By Löwdin's projections in the DFT code, Au's d orbitals hold 9.71 electrons, and dxy + dx²−y² − (dxz + dyz)/2 − dz² is 0.00, with z along the axis of Vzz. These counts move charge from anions to cations, so they compare only between sites with like neighbours, and to about 0.03 electron. A positive imbalance makes Vzz more positive, but uneven p orbitals, which aren't counted, often outweigh it.", "The isomer shift is against a source in Pt, from the density at the nucleus by a straight line that is fitted to the measured shifts of 12 sites. It misses those by nearly a fifth of their range, so the shift isn't given as a value.", "The remaining notes are on the crystal's structure and ground state.", "Another structure of this formula, one from Alexandria in space group C2/m, lies 6 meV per atom below the crystal."]}, "run_times": {"this_property": ["r²SCAN single point with electric field gradients (8 atoms, 3,150 k-points): 2.0 min on 4 vCPUs (Intel Xeon).", "r²SCAN single point with electric field gradients on a coarser k-mesh as a check (8 atoms, 1,536 k-points): 27 s on 4 vCPUs (Intel Xeon).", "r²SCAN single point (8 atoms, 810 k-points): 18 s on 4 vCPUs (AMD EPYC).", "Together these used 11 vCPU-minutes."]}}